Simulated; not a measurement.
{"film": "amorphous In–Zn oxide (In:Zn = 1:1)", "defect": "an oxygen vacancy", "method": "Plane-wave PAW DFT in VASP 6.6.1, with the potentials In_d, Ga_d_GW, Zn, O and H, at 450 eV, in a periodic amorphous cell of about 72 metal atoms, made self-consistent at the one k-point (¼, ¼, ¼). Each run begins with a rough one in PBEsol, which in a charged cell gives a BRMIX warning, as it starts from neutral atoms. Every run is a single point at a structure that r²SCAN relaxed in our DFT code, in a cell that a learned potential had quenched. A defect's structure is a minimum from a search about one site. It needn't be the lowest there, nor its charge the stable one. The cell has one defect for about 100 O, and a uniform background cancels any charge. Its O are matched to the perfect film's by the least movement, which also names any vacant site, and a distance from the defect is from the nearest of that site and its H. r²SCAN and LAK are meta-GGAs, and HSE06 is a screened hybrid. A quadrupole coupling, as NMR sees it, is C_Q = eQV_zz/h, where V_zz is the largest principal value in size of the electric field gradient at the nucleus, with the atoms at rest and no spin. η is that tensor's asymmetry, from 0 to 1, and near 1 the sign of C_Q means little. Q is 2.85783 for ²H, −25.58 for ¹⁷O, 772 for ¹¹⁵In, 107 for ⁷¹Ga and 122 for ⁶⁷Zn, in mb (Pyykkö, Mol. Phys. 116, 1328, 2018), the last good to 8%. The cores are frozen, so their polarisation is left out. The atoms described are any H, any hydroxyl's O, the nearest metal to any H on metal and, where electrons are trapped, the nearby metal or pair of metals whose spheres gain most s electrons in r²SCAN. Beside an H, those must also match the metals that hold the electrons in our DFT code. If that leaves no O or no metal, the most changed one is added, which is that within 4 Å whose 1s level the defect moves most, up or down. In, Ga and Zn count as bonded to O within 2.65, 2.35 and 2.5 Å, and to H within 2.45, 2.2 and 2.25, and H to O within 1.3.", "film's_making": "The film is modelled by 7 cubic, periodic and stoichiometric cells of 162 atoms, with no surface and no hydrogen of their own. A learned potential cooled each from a melt, at 10 K/ps from 1,900 to 700 K, at no pressure. 5 more of this film's cells were dropped for beginning to crystallise. r²SCAN relaxed the cells to zero pressure, though a cube keeps a shear stress of about 1 GPa, and aged them: it put a vacancy (neutral, and +2) or a proton at each O, or a hydride beside each metal atom, relaxed, undid that and relaxed again, and kept any form that was over 0.04 eV lower with no O–O or metal–metal bond. A wider search can still find lower ones. A sputtered or ALD film isn't made so, and its structure may differ.", "known_errors": "Against PySCF's r²SCAN with all electrons in 11 small molecules, the gradients at In, Ga and Zn were on average 10 to 12% too small with the usual potentials, and 2 to 4% with semicore ones, which free the next s and p shells. With either they were about 4% too small at O, and 3% too large at H. In four cells of amorphous InGaZnO₄, semicore potentials raised In's by 10%, Ga's by 9% and Zn's by 4%. No value here is corrected for that. In five defects' cells with the usual potentials, a cutoff of 600 eV or four k-points moved an element's in r²SCAN by under 1% on average. No larger cell was tried, and no second code has repeated a film.", "lab_check": "Against seven measured couplings of Zn, Ga and O in crystalline oxides and hydroxides, r²SCAN's median miss was 20%, which misses our bar of 15%, LAK's 20% and HSE06's 18%. r²SCAN's were 20 to 26% too small at three Ga, 43% at the one Zn, and up to 17% too large at three O. With semicore potentials, which we tried afterwards, its median miss was 18%. We found none at In or H, or in a film.", "series": "Quadrupole couplings: oxygen vacancies in amorphous In–Zn oxide (In:Zn = 1:1)", "cell": {"name": "cell 6, site 148", "atoms_with_no_defect": "In36 Zn36 O90", "side_Å": 12.78, "film's_density_g/cm³": 6.32}, "charge": "+2", "metals_about_the_vacant_site_in_the_perfect_film": "In2Zn2", "atoms_within_4_Å_of_the_defect_or_described_below,_by_their_numbers_in_this_cell,_xyz_in_Å": "the vacant site: 0.00 0.00 0.00; In 5: 1.56 1.45 -0.03; In 32: 0.26 -1.86 -1.19; O 98: 1.18 0.70 1.86; Zn 43: -0.12 -0.87 2.18; O 105: -0.17 -2.26 0.88; Zn 40: -2.41 -0.12 -1.29; O 85: -1.36 2.44 0.50; O 80: 2.36 -1.30 -1.04; O 107: -2.91 -0.44 0.48; O 73: 1.43 1.91 -2.04; O 130: -1.89 -2.06 -1.46; O 156: -1.74 1.27 -2.42; O 78: 0.38 -1.01 -3.07; O 114: -1.48 0.34 2.95; Zn 39: -2.19 -2.41 0.73; In 3: -2.81 1.34 1.59; Zn 69: -0.05 1.71 3.15; O 153: 1.39 3.47 0.40; In 9: 0.33 1.05 -3.60; O 133: 3.62 1.36 -0.52", "nuclei": [{"nucleus": "¹⁷O of atom 98", "is": "the most changed O within 4 Å", "neighbours_(and_how_many_O_each_metal_has)": "Zn at 2.04 Å (4 O), Zn at 2.05 Å (4 O), Zn at 2.07 Å (4 O), In at 2.07 Å (4 O)", "from_the_defect_Å": 2.31, "in_the_perfect_film": "Zn at 1.96 Å (4 O), Zn at 2.02 Å (4 O), In at 2.24 Å (5 O), In at 2.26 Å (6 O)", "moved_from_there_Å": 0.62, "in_the_perfect_film_in_r²SCAN": {"C_Q_MHz": -1.43, "η": 0.24}, "C_Q_MHz": {"r²SCAN": -4.22, "LAK": -4.0, "HSE06": -4.46}, "η": {"r²SCAN": 0.18, "LAK": 0.2, "HSE06": 0.17}}, {"nucleus": "¹¹⁵In of atom 5", "is": "the most changed metal within 4 Å", "neighbours": "O at 2.07, 2.07, 2.07 and 2.13 Å; nearest metal Zn at 3.22 Å", "from_the_defect_Å": 2.13, "in_the_perfect_film": "O at 2.07, 2.10, 2.11, 2.13 and 2.24 Å; nearest metal In at 3.07 Å", "moved_from_there_Å": 0.14, "in_the_perfect_film_in_r²SCAN": {"C_Q_MHz": -167, "η": 0.86}, "C_Q_MHz": {"r²SCAN": -263, "LAK": -261, "HSE06": -285}, "η": {"r²SCAN": 0.82, "LAK": 0.81, "HSE06": 0.8}}], "other_atoms_within_4_Å": {"columns": "the atom (and its neighbours), its distance from the defect in Å, C_Q in MHz in the perfect film in r²SCAN, the same here in r²SCAN, LAK and HSE06, and η here in r²SCAN", "rows": ["In 32 (5 O, was 6 O) 2.22 96 211 209 229 0.70", "Zn 43 (4 O) 2.35 24.9 -20.3 -20.7 -21.3 0.77", "O 105 (In2Zn2) 2.43 -2.88 2.27 2.13 2.41 0.84", "Zn 40 (4 O) 2.73 27.7 -32.8 -33.0 -34.2 0.77", "O 85 (In3, was In3Zn) 2.84 -3.57 2.38 2.20 2.50 0.93", "O 80 (In3Zn) 2.89 -1.56 -2.33 -2.12 -2.53 0.40", "O 107 (In2Zn2) 2.98 3.25 2.15 2.03 2.26 0.79", "O 73 (In3) 3.14 2.30 3.47 3.28 3.64 0.92", "O 130 (In2Zn3, was In2Zn2) 3.15 1.58 3.74 3.53 3.89 0.22", "O 156 (In3Zn, was In2Zn) 3.24 4.28 1.64 1.62 1.67 0.89", "O 78 (In2Zn2) 3.25 -1.50 -2.16 -1.98 -2.35 0.33", "O 114 (InZn3) 3.32 2.81 2.98 2.82 3.04 0.56", "Zn 39 (5 O, was 4 O) 3.34 31.2 16.1 16.6 16.3 0.74", "In 3 (6 O) 3.49 144 -150 -147 -157 0.31", "Zn 69 (4 O) 3.58 19.2 24.6 25.0 24.7 0.27", "O 153 (In2Zn) 3.76 4.03 5.22 4.95 5.43 0.58", "In 9 (6 O) 3.77 242 317 315 332 0.26", "O 133 (In4) 3.91 1.94 1.83 -1.79 1.92 0.99"]}, "run_times": ["r²SCAN ground state, with core levels and field gradients, in VASP, 2 runs (161 to 162 atoms): 517 to 560 s each on 16 vCPUs (AMD EPYC, Intel Xeon).", "LAK ground state, with core levels and field gradients, in VASP (161 atoms): 994 s on 16 vCPUs (AMD EPYC).", "HSE06 ground state, with core levels and field gradients, in VASP (161 atoms): 2,677 s on 16 vCPUs (AMD EPYC)."]}